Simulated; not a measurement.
{"formula": "K3CuNi2F9", "space_group": "C2/m", "property": "magnetic ground state among collinear orders", "method": {"name": "r²SCAN+U (U = 3 eV on Cu and 2.4 eV on Ni)", "program": "dft", "known_error": "On oxides and halides with a U in our tests, it told rightly whether a magnet has a net moment or is an antiferromagnet in 158 of 184, missed measured ordered moments by 0.3 μB on average, and gave an order to 10 of 11 that really have none. Its competing phases and elements may have used any of our builds. Put on one zero, their energies agreed within 0.13 meV per atom in nine of ten, but about one magnetic run in fifty ended in another state."}, "notes": ["The moments are spins alone, and a site's is that within a sphere whose radius is about 0.4 of its atom's shortest bond.", "In our tests on five chlorides and bromides, the gap in r²SCAN with a U was up to 1.5 eV too narrow. We have tested no fluoride, whose gap may be several eV too narrow.", "Where Cu is beyond divalent, the gap and the moments can be false: r²SCAN with a U gave both to LaCuO₃, whose films are paramagnetic metals (Wang et al., arXiv:2504.07369, 2025).", "With a U, an order of the d orbitals can distort a crystal far more than it really does."], "caution": "Some of these results are doubtful; see the notes after them.", "structure": {"cell": {"a": 9.764, "b": 5.729, "c": 6.961, "beta": 91.49}, "sites": [["K", "2a", 0, 0, 0], ["K", "4i", 0.3361, 0, 0.3325], ["Cu", "2c", 0, 0, 0.5], ["Ni", "4i", 0.3306, 0, 0.8334], ["F", "2b", 0, 0.5, 0], ["F", "4e", 0.25, 0.25, 0], ["F", "4i", 0.1564, 0, 0.668], ["F", "8j", 0.0904, 0.2549, 0.3328]], "relaxed_in": "r²SCAN+U (U = 3 eV on Cu and 2.4 eV on Ni)", "starting_structure": "a calculated one from the Alexandria database"}, "values": {"magnetic_order": "antiferromagnetic", "kind_of_order_is_decided_in_this_method": true, "net_moment_μB_per_formula_unit": 0.0, "site_moments_μB": {"Cu": [0.79, -0.79], "Ni": [1.73, -1.73]}, "list_of_orders": [{"order": "the ground state's order (spins opposed in all of the Cu–Ni pairs at 3.93 Å, all of the Ni–Ni pairs at 3.99 Å and all at 4.03 Å)", "energy_meV_per_magnetic_atom": -23}, {"order": "spins opposed in all of the Cu–Ni pairs at 3.93 Å, all of the Ni–Ni pairs at 3.99 Å and half at 4.03 Å", "energy_meV_per_magnetic_atom": -10.9}, {"order": "spins opposed in half of the Cu–Ni pairs at 3.93 Å, all of the Ni–Ni pairs at 3.99 Å and all at 4.03 Å", "energy_meV_per_magnetic_atom": -5.3}, {"order": "Cu opposed to Ni (spins opposed in all of the Cu–Ni pairs at 3.93 Å, none of the Ni–Ni pairs at 3.99 Å and none at 4.03 Å)", "energy_meV_per_magnetic_atom": 0}]}, "ground_state": {"method": "r²SCAN+U", "program": "dft", "energy_above_hull_meV_per_atom": 7}, "notes_on_the_results": {"notes": ["By their coarse meshes of k-points, the list's energies can be several meV off.", "The crystal's relaxation began in space group P-3m1 with 15 atoms in the primitive cell, and didn't keep that symmetry.", "Spins are opposed in all of the Cu–Ni pairs at 3.93 Å and in all of the Ni–Ni pairs at 3.99 Å. The spins form alternating (001) layers, 2.3 Å apart. The pairs that F bridges at over 140° are Cu–F–Ni at 3.93 Å (177°) and 4.07 Å (178°), all opposed; and Ni–F–Ni at 3.99 Å (180°) and 4.03 Å (180°), all opposed.", "This is the lowest state found from 14 collinear starts. The list's distances and energies, per Cu or Ni atom, are from rougher runs with fewer k-points, on the structure relaxed from parallel spins. With the full k-points, and relaxed only where that promised a gain, this state lies 23 meV per Cu or Ni atom below the state that parallel spins led to. Relaxing this order promised next to no gain, so its structure is the one to which the parallel start relaxed. Some spins of a parallel start turned over by themselves, so there is no relaxed parallel state to compare with. The list leaves out further states, from −2.1 up.", "The electrons with a U may settle in several states, and this is the lowest that a search found in this cell. The orbitals with a U have less symmetry than the starting structure, and the atoms were free to follow. A run that starts from free atoms' orbitals, with high parallel spins, ends instead in a metal. That lies 30 meV per atom above the lowest state that a search of the orbitals finds, with both on a starting guess that a learned potential had relaxed and DFT hadn't."]}}